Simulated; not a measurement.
{"formula": "AgAuF2", "space_group": "R-3m", "property": "lattice thermal conductivity", "of": {"temperature_K": 300}, "method": {"name": "harmonic phonons by finite displacements in r²SCAN", "program": "Our DFT code for the forces and phonopy 4.13 for the interpolation, with our own scripts for the force constants and sums", "known_error": "In our tests of r²SCAN, 11 of 136 crystals with a measured structure had an imaginary mode, and in 7 crystals whose lowest mode was at 20i to 73i cm⁻¹, VASP's lay within 9 cm⁻¹ of it."}, "notes": ["The electrons are smeared by 0.15 eV, which weakens any anomaly that comes from the Fermi surface.", "In a metal an imaginary mode can depend on the functional: in our test on a compound without moments, one of about 70i cm⁻¹ in r²SCAN was a real 75 in PBEsol.", "The k-points can move a metal's low modes far: in our tests a denser mesh raised one by half in one metal, and made a large imaginary one real in another.", "Wavevectors q are in the reciprocal axes of the conventional cell.", "The values leave out spin–orbit coupling.", "The remaining notes are on the crystal's structure and ground state.", "r²SCAN puts Cu's and Ag's filled d levels too high, so such a compound's gap is typically 1 to 2 eV too narrow, and can close."], "values": {"conductivity_W_per_m_K": null}, "structure": {"cell": {"a": 3.096, "c": 22.2}, "sites": [["Ag", "3a", 0, 0, 0], ["Au", "3b", 0, 0, 0.5], ["F", "6c", 0, 0, 0.4073]], "relaxed_in": "r²SCAN", "starting_structure": "a calculated one from the Alexandria database"}, "ground_state": {"method": "r²SCAN", "program": "our DFT code", "energy_above_hull_meV_per_atom": 99, "magnetic_order": "none"}, "notes_on_the_results": {"notes": ["No conductivity was calculated, since the Boltzmann equation needs every phonon to be real.", "There are imaginary modes at 1 of the 8 wavevectors that were calculated. The lowest calculated mode is 14i cm⁻¹ at q = (0, 1/2, 1). It has 52% of its kinetic energy on Au, 37% on Ag and 11% on F. So the crystal, as calculated, would probably distort at 0 K, unless zero-point motion prevents it. Heat can make such a structure stable, which harmonic phonons can't show."]}, "run_times": {"this_property": ["Our DFT code, r²SCAN single point, 2 runs (4 atoms): 33 s (3,136 k-points) and 62 s (6,272 k-points) on 4 vCPUs (Intel Xeon).", "Our DFT code, r²SCAN single point, 45 runs: from 13 s (4 atoms, 3,136 k-points) to 2.7 min (16 atoms, 784 k-points) on 16 vCPUs, summing to 61 min.", "phonopy, phonon spectrum and thermal properties from given force constants (4 atoms): 2 s on 4 vCPUs (AMD EPYC).", "phonopy, phonon density of states from given force constants (4 atoms): 2 s on 4 vCPUs (AMD EPYC).", "Together these used 16 vCPU-hours."]}}